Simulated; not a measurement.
{"molecule": "Bi(OtBu)3", "what": "The cross section and rate for the ionisation of tris(tert-butoxo)bismuth by electrons, with its polarisability, in the gas", "formula": "C12H27BiO3", "ligands": {"OtBu": "tert-butoxo"}, "about": "Each species is calculated as one molecule in vacuum, in its lowest form found. Molecules are chosen to fill series, and some have never been made.", "series": ["The ions of M(OtBu)3, in the gas", "The ions of BiX3, in the gas", "The ions of Bi(OtBu)ₙ, in the gas"], "method": {"structure": "The lowest form found of the neutral, a singlet, from starts that the learned potential OrbMol-v2 proposed. It was relaxed in ωB97X-D3(BJ), in PySCF.", "cross_section": "The binary-encounter-Bethe (BEB) model of Kim and Rudd (Phys. Rev. A 50, 3954), a formula with no fitted constant, on the binding and kinetic energies of Hartree–Fock orbitals from PySCF 2.15.1. Those are in def2-TZVP. The level with the largest share (88%) of the orbital that ωB97X-D3(BJ)'s ion lacks is moved to ωB97M-V's vertical ionisation energy, as is any that lies above that, and the others keep Hartree–Fock's energies, which are often too deep. The rates depend strongly on those levels, so they're rougher than the peak. It's the total over all the ions that a collision gives, but leaves out excitation followed by autoionisation. Orbitals of like energies are listed together. Atoms beyond Ne have that basis uncontracted, and SBKJC core potentials, after Huo and Kim (Chem. Phys. Lett. 319, 576). Ionisation from those cores is left out.", "on_G₀W₀'s_levels": "The same sum, on ωB97X-D3(BJ)'s orbitals in that basis, with their binding energies from PySCF's G₀W₀ (density-fitted, by analytic continuation), and with no level moved. Each estimates a band of the photoelectron spectrum, without spin–orbit coupling, though beyond about 20 eV a real band often breaks up into satellites. Levels that DFT puts deeper than 40 eV only keep DFT's energies, and are marked so. A level's make-up is Löwdin's, in the free atoms' orbitals.", "dipole_and_polarisability": "ωB97M-V without its VV10 term, in PySCF, with all electrons in x2c-TZVPPall and diffuse functions. The polarisability is the electronic part alone, from the dipole in small static fields."}, "checks_against_measurements": ["On 13 measured peak cross sections of main-group molecules (etchants, CO2 and halides of Si, Ga, Ge and Sn), BEB on Hartree–Fock's levels is off by a mean of 1.54 Å² (20.6%), and it misses the limits that were set beforehand (20% in values, 50% in their differences, and 85% of those with the right sign). Its mean signed error is -9.8%, and its largest is 3.71 Å². Its differences between related molecules are 38% off, and 10 of the 11 that are clearly not zero have the right sign. On those 13, BEB on G₀W₀'s levels is off by 22.7%, and misses the limits too. On 7 more (alcohols, oxides of nitrogen and C2H2), which are too few to judge, the two are off by 12.5% and 20.6%, or 16.1% and 19.5% with a rough value for SiMe4.", "The rates, and the cross sections away from the peak, aren't checked.", "On 240 measured photoelectron bands up to 20 eV, of 50 small closed-shell molecules with no metal (matched in order), G₀W₀ is off by a mean of 0.24 eV (1.6%) and at most 1.0 eV, which passes the limit of 3% that was set beforehand. On 58 measured first bands of closed shells, many with heavy atoms, G₀W₀ is off by a mean of 0.15 eV (1.3%) and at most 0.5 eV, which passes the limit of 3% that was set beforehand. Radicals' aren't checked.", "On 16 measured polarisabilities (of hydrides, halides, three metallocenes and OsO4), ωB97M-V is off by a mean of 0.31 Å³ (3.6%), which passes the limit of 6% that was set beforehand, as do its trends. It had no case like this one, so this counts as unchecked."], "vertical_ionisation_energy_eV": {"ωB97M-V": 8.82, "PBE0-D3(BJ)": 8.36, "r²SCAN-D4": 8.02, "B2GP-PLYP-D3(BJ)": 8.66}, "Hartree–Fock_orbitals_[binding_eV,kinetic_eV,electrons]": [[10.1, 44.9, 2, "moved to the ionisation energy"], [11.1, 51.8, 4], [11.5, 50.1, 4], [11.8, 46.1, 2], [12.8, 35.9, 2], [13.2, 37.0, 6], [13.4, 32.4, 2], [13.7, 37.3, 8], [13.9, 37.9, 2], [14.0, 29.4, 4], [14.5, 29.2, 4], [14.9, 29.2, 6], [15.3, 28.4, 2], [15.9, 26.9, 2], [16.3, 30.9, 4], [16.7, 30.8, 8], [17.1, 31.7, 4], [18.9, 35.4, 2], [20.2, 41.7, 4], [21.9, 32.0, 2], [25.0, 34.8, 6], [25.5, 34.6, 6], [28.5, 40.9, 6], [35.3, 67.2, 4], [36.0, 63.8, 2], [305.4, 435.9, 24], [558.4, 794.5, 6]], "BEB_cross_section_Å²": {"10 eV": 0.168, "12 eV": 0.684, "15 eV": 3.34, "20 eV": 11.7, "30 eV": 24.7, "50 eV": 36.3, "70 eV": 39.2, "100 eV": 38.6, "200 eV": 31.1, "500 eV": 18.4, "1000 eV": 11.2}, "its_peak": {"eV": 78, "Å²": 39.3}, "BEB_rate_coefficient_for_Maxwellian_electrons_m³_per_s": {"kT = 2 eV": {"value": 5.7e-16, "with_the_methods'_highest_and_lowest_ionisation_energies": [5.7e-16, 7.2e-16]}, "kT = 3 eV": {"value": 5.4e-15, "with_the_methods'_highest_and_lowest_ionisation_energies": [5.4e-15, 6e-15]}, "kT = 5 eV": {"value": 4.1e-14, "with_the_methods'_highest_and_lowest_ionisation_energies": [4.1e-14, 4.3e-14]}, "kT = 10 eV": {"value": 2.4e-13, "with_the_methods'_highest_and_lowest_ionisation_energies": [2.4e-13, 2.5e-13]}}, "on_G₀W₀'s_levels": {"G₀W₀_levels_[binding_eV,kinetic_eV,electrons,make-up]": [[9.1, 53.1, 2, "58% O 2p"], [9.4, 59.0, 2, "69% O 2p, 24% C 2p"], [9.8, 55.0, 4, "63% O 2p, 24% C 2p"], [10.1, 51.9, 2, "50% O 2p, 33% C 2p"], [10.4, 49.5, 2, "48% O 2p, 32% C 2p"], [12.0, 37.0, 6, "51% C 2p, 25% H 1s"], [12.3, 35.8, 6, "55% C 2p, 28% H 1s"], [12.5, 39.9, 2, "46% C 2p, 26% O 2p"], [12.6, 31.9, 2, "56% C 2p, 36% H 1s"], [12.9, 35.8, 6, "48% C 2p, 31% H 1s"], [13.2, 29.2, 2, "56% C 2p, 41% H 1s"], [13.5, 28.9, 4, "56% C 2p, 33% H 1s"], [13.9, 29.1, 6, "56% C 2p, 32% H 1s"], [14.2, 28.1, 2, "56% C 2p, 32% H 1s"], [14.9, 29.5, 6, "61% C 2p, 23% H 1s"], [15.3, 30.1, 8, "60% C 2p, 22% H 1s"], [15.7, 32.2, 4, "53% C 2p"], [17.0, 37.3, 2, "37% C 2p, 20% H 1s"], [18.0, 43.2, 4, "26% C 2p, 23% C 2s"], [19.6, 30.9, 2, "38% Bi 6s, 28% O 2p"], [22.0, 35.6, 6, "47% C 2s, 32% H 1s"], [22.4, 35.3, 6, "47% C 2s, 32% H 1s"], [24.5, 42.4, 6, "50% C 2s"], [29.4, 66.3, 4, "60% O 2s"], [29.9, 62.0, 2, "58% O 2s"], [279.5, 435.5, 24, "99% C 1s", "DFT's"], [522.1, 793.8, 6, "100% O 1s", "DFT's"]], "BEB_cross_section_Å²": {"10 eV": 0.217, "12 eV": 1.41, "15 eV": 5.86, "20 eV": 16.2, "30 eV": 31.0, "50 eV": 43.1, "70 eV": 45.7, "100 eV": 44.6, "200 eV": 35.4, "500 eV": 20.8, "1000 eV": 12.6}, "its_peak": {"eV": 74, "Å²": 45.8}, "BEB_rate_coefficient_for_Maxwellian_electrons_m³_per_s": {"kT = 2 eV": 9.8e-16, "kT = 3 eV": 8.4e-15, "kT = 5 eV": 5.7e-14, "kT = 10 eV": 3.1e-13}, "agreement": "Its first level, at 9.06 eV, is 2% above ωB97M-V's vertical ionisation energy without its spin–orbit shift. Its peak is 16% above that on Hartree–Fock's levels, and its rate at kT = 3 eV is 55% above theirs."}, "in_ωB97M-V": {"dipole_moment_D": 2.68, "mean_polarisability_Å³": 30.4}, "atoms_in_ωB97X-D3(BJ)_Å": "Bi 0.000 0.000 0.000; C -3.796 0.679 1.815; C -2.656 1.227 0.954; C -2.985 1.046 -0.533; C -2.401 2.704 1.267; O -1.492 0.474 1.316; H -3.531 0.761 2.880; H -4.729 1.239 1.641; H -3.974 -0.383 1.586; H -3.926 1.556 -0.793; H -2.194 1.482 -1.166; H -3.104 -0.023 -0.777; H -3.288 3.316 1.033; H -2.169 2.824 2.336; H -1.545 3.070 0.680; C 0.563 2.011 -2.881; C 1.241 2.324 -1.541; C 1.488 3.829 -1.410; C 2.568 1.563 -1.423; O 0.364 1.977 -0.470; H 0.365 0.929 -2.980; H -0.398 2.544 -2.952; H 1.193 2.312 -3.734; H 0.530 4.371 -1.455; H 2.142 4.200 -2.216; H 1.961 4.049 -0.441; H 3.005 1.709 -0.424; H 3.290 1.902 -2.182; H 2.427 0.477 -1.571; C 3.109 0.044 3.036; C 1.646 0.317 2.676; C 0.709 -0.357 3.683; C 1.386 1.825 2.624; O 1.454 -0.286 1.388; H 3.303 -1.039 3.039; H 3.351 0.449 4.032; H 3.776 0.512 2.295; H 0.893 -1.443 3.696; H -0.339 -0.178 3.402; H 0.876 0.036 4.699; H 0.340 2.033 2.356; H 2.031 2.304 1.873; H 1.590 2.280 3.606", "run_times": ["ωB97X-D3(BJ) relaxations of a neutral species, with its vibrations, and its single points in four functionals and with spin–orbit coupling, and its ions at that structure, its Hartree–Fock orbitals and its dipole in small fields, in PySCF (43 atoms): 3,714 s on 32 vCPUs (AMD EPYC).", "ωB97X-D3(BJ) single points of a neutral and its cation, with the neutral's Hartree–Fock orbitals and G0W0 levels, in PySCF (43 atoms): 1,893 s on 32 vCPUs (AMD EPYC)."]}